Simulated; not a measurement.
{"formula": "YFe", "space_group": "Pnma", "property": "electric field gradients and quadrupole couplings", "method": {"name": "r²SCAN", "program": "dft", "known_error": "In our tests on 74 crystals, none a known magnet or with a U, 83 quadrupole couplings lay typically 10% from the measured ones, but small ones can be far off, and in four salts with nearly degenerate d orbitals Fe's Mössbauer splittings were mostly 1.6 to 3 times too large."}, "notes": ["The gradients are for atoms at rest. Vzz is the tensor's principal value of largest size.", "The remaining notes are on the crystal's structure and ground state.", "r²SCAN puts the magnetic metals Cr, Fe and Co too low in energy beside many of their compounds, so one that has been made can seem unstable, most of all where that element is among its competing phases.", "r²SCAN can give a metal moments that are too large, or that the real one lacks, and can choose the wrong order."], "caution": "Some of these results are doubtful; see the notes after them.", "values": {"sites": {"Y": {"Vzz_1e21_V_per_m2": 5.03, "asymmetry": 0.69}, "Fe": {"Vzz_1e21_V_per_m2": 3.37, "asymmetry": 0.37}}}, "structure": {"cell": {"a": 7.75, "b": 3.888, "c": 5.865}, "sites": [["Y", "4c", 0.1794, 0.25, 0.1223], ["Fe", "4c", 0.0268, 0.25, 0.6102]], "relaxed_in": "r²SCAN", "starting_structure": "a calculated one from the Open Quantum Materials Database"}, "ground_state": {"method": "r²SCAN", "program": "dft", "energy_above_hull_meV_per_atom": 124, "magnetic_order": "antiferromagnetic"}, "notes_on_the_results": {"notes": ["By Löwdin's projections, Fe's d orbitals hold 6.79 electrons, and dxy + dx²−y² − (dxz + dyz)/2 − dz² is +0.04, with z along the axis of Vzz. These counts move charge from anions to cations, so they compare only between sites with like neighbours, and to about 0.03 electron. A positive imbalance makes Vzz more positive, but uneven p orbitals, which aren't counted, often outweigh it.", "At Y, a coarser mesh of k-points may change the gradient by up to a quarter, or by 0.04 × 10²¹ V/m² where it is small.", "The gradients are those of the magnetic state, whose order, uneven filling of the orbitals or slight distortion can give a site a gradient or an asymmetry that the structure's symmetry forbids. Where it makes a site's atoms differ, the largest is given. Vzz runs from +2.42 to +3.37 at Fe and from −2.51 to +5.03 at Y.", "The remaining notes are on the crystal's structure and ground state.", "In its magnetic order, a distortion shifts atoms by up to 0.09 Å, which is averaged out in the structure that is given."]}, "run_times": {"this_property": ["r²SCAN single point with electric field gradients, 2 runs (16 atoms, spin-polarised): 82 s (528 k-points) and 99 s (270 k-points) on 16 vCPUs (Intel Xeon).", "r²SCAN single point (16 atoms, 325 k-points, spin-polarised): 93 s on 16 vCPUs (Intel Xeon).", "Together these used 73 vCPU-minutes."]}}